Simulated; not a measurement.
{"formula": "Mn2TiSe6", "space_group": "C2/m", "property": "altermagnetism and spin splitting", "method": {"name": "r²SCAN+rVV10", "program": "dft", "known_error": "Its classing of a given order agreed with a second analysis for all 137 antiferromagnets in our tests, so it is as sure as the calculated order and structure."}, "notes": ["The remaining notes are on the crystal's structure and ground state.", "r²SCAN+rVV10 can give a metal moments that are too large, or that the real one lacks, and can choose the wrong order."], "caution": "The crystal's structure or ground state is in some doubt; see the notes after the results.", "structure": {"cell": {"a": 15.709, "b": 3.538, "c": 7.42, "beta": 107.02}, "sites": [["Mn", "4i", 0.3351, 0, 0.6704], ["Ti", "2a", 0, 0, 0], ["Se", "4i", 0.1697, 0, 0.0986], ["Se", "4i", 0.1705, 0, 0.5658], ["Se", "4i", 0.5001, 0, 0.7528]], "relaxed_in": "r²SCAN+rVV10", "starting_structure": "a calculated one from the Alexandria database"}, "values": {"is_altermagnet": false, "largest_spin_moment_within_a_sphere_μB": 3.16}, "ground_state": {"method": "r²SCAN+rVV10", "program": "dft", "energy_above_hull_meV_per_atom": 17, "magnetic_order": "antiferromagnetic"}, "notes_on_the_results": {"notes": ["In the calculated order, spins are parallel out to 3.57 Å, and opposed in all of the Mn–Mn pairs at 6.00 Å and in none at 6.14 Å. The real crystal's pattern can be another.", "It isn't an altermagnet, since a translation takes one spin's atoms to the other's, which makes the two spins' bands the same at every k-point. None of the orders that were searched is one.", "The remaining notes are on the crystal's structure and ground state.", "The ground state's bands, in r²SCAN+rVV10, touch or overlap only slightly, and that functional can close a real gap."]}}